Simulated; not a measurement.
{"formula": "Y3ZrCo8", "space_group": "R3m", "property": "magnetic ground state among collinear orders", "method": {"name": "r²SCAN", "program": "dft", "known_error": "On metals of V to Ni other than oxides and halides in our tests, it told rightly whether a magnet has a net moment or is an antiferromagnet in 82 of 96, made strong magnets' net moments 14% too large on average, and gave moments to 13 of 22 that have no magnetic order. Its competing phases and elements may have used any of our builds. Put on one zero, their energies agreed within 0.13 meV per atom in nine of ten, but about one magnetic run in fifty ended in another state."}, "notes": ["The moments are spins alone, and a site's is that within a sphere whose radius is about 0.4 of its atom's shortest bond.", "A label such as Y1 counts that element's sites, in the structure's order.", "Moments that are too large can reverse the polarisation's sign, as they do in iron.", "r²SCAN puts the magnetic metals Cr, Fe and Co too low in energy beside many of their compounds, so one that has been made can seem unstable, most of all where that element is among its competing phases.", "In our tests r²SCAN made most magnetic metals' net moments too large, a few by over half. A weak moment can be several times too large, and even a large one may not be real."], "caution": "Some of these results are doubtful; see the notes after them.", "structure": {"cell": {"a": 5.032, "c": 24.563}, "sites": [["Y", "3a", 0, 0, 0], ["Y", "3a", 0, 0, 0.1255], ["Y", "3a", 0, 0, 0.4998], ["Zr", "3a", 0, 0, 0.6245], ["Co", "3a", 0, 0, 0.3121], ["Co", "3a", 0, 0, 0.8121], ["Co", "9b", 0.1654, 0.8346, 0.8977], ["Co", "9b", 0.1683, 0.8317, 0.3937]], "relaxed_in": "r²SCAN", "starting_structure": "a calculated one from the Alexandria database"}, "values": {"magnetic_order": "ferrimagnetic", "kind_of_order_is_decided_in_this_method": true, "net_moment_μB_per_formula_unit": 7.5, "magnetisation_T": 0.49, "site_moments_μB": {"Y1": -0.29, "Y2": -0.32, "Y3": -0.3, "Zr": -0.52, "Co1": 1.46, "Co2": 1.41, "Co3": 1.4, "Co4": 1.41}, "spin_polarisation_at_fermi_level_percent": -58, "list_of_orders": [{"order": "the ground state's order (spins opposed in none of the Co1–Co3 pairs at 2.47 Å, none of the Co1–Co4 pairs at 2.48 Å, none of the Co2–Co4 pairs at 2.54 Å, none of the Co2–Co3 pairs at 2.55 Å and all of the Co4–Zr pairs at 2.90 Å)", "energy_meV_per_magnetic_atom": 0}, {"order": "spins opposed in all of the Co1–Co3 pairs at 2.47 Å, none of the Co1–Co4 pairs at 2.48 Å, none of the Co2–Co4 pairs at 2.54 Å and none of the Co2–Co3 pairs at 2.55 Å (no moment on Zr)", "energy_meV_per_magnetic_atom": 31}, {"order": "spins opposed in none of the Co1–Co3 pairs at 2.47 Å, all of the Co1–Co4 pairs at 2.48 Å, none of the Co2–Co4 pairs at 2.54 Å, none of the Co2–Co3 pairs at 2.55 Å and none of the Co4–Zr pairs at 2.90 Å (0.2 μB on Zr)", "energy_meV_per_magnetic_atom": 36}]}, "ground_state": {"method": "r²SCAN", "program": "dft", "energy_above_hull_meV_per_atom": 65}, "notes_on_the_results": {"notes": ["By their coarse meshes of k-points, the list's energies can be several meV off.", "The polarisation is averaged over about 0.1 eV, and is negative since it favours the minority spin.", "This is the lowest state found from 78 collinear starts. The list's distances and energies, per Co, are from rougher runs with fewer k-points, on the structure relaxed from parallel spins. Some spins of a parallel start turned over by themselves, so there is no relaxed parallel state to compare with. The list leaves out further states, from +37 up."]}}